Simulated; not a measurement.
{"formula": "ZrS2", "space_group": "R-3m", "property": "point defect", "of": {"defect": "P on S's site", "site": ["S", "6c", 0, 0, 0.3752]}, "method": {"name": "r²SCAN+rVV10 supercell at one k-point, searched from several starting structures in PBEsol, corrected for its size, and set against HSE06's band edges", "program": "VASP 6.6.1, with our DFT code for the band edges and the permittivity, and pydefect 0.10.1 for the correction", "known_error": "Twenty-four acceptors' levels were 0.26 eV from measured ones on average, and mostly too deep; formation energies were 0.5 eV off for Schottky and Frenkel pairs, nearly all in halides, and a like calculation of neutral oxygen vacancies was 0.8 eV off."}, "notes": ["Charges from +1 to −1 were calculated, in a supercell of 48 atoms whose images lie 9.7 Å apart. There, at one mean-value k-point, away from Γ, VASP relaxed eleven defect structures with PBEsol, and then, with r²SCAN+rVV10, the best at each charge that the defect held. A relaxation stops, often at its first step in the second functional, once it is predicted to gain under 4 meV more in the first or 8 meV in the second, and that gain is counted. One that runs out of steps may have up to 50 meV left. The size correction (after Kumagai and Oba) uses a static permittivity of 6 to 43 by axis. Of two sites it is on the one that is lowest at a charge of −1, by 0.04 eV in PBEsol. Its other charges were started only there, and on another site its levels may differ.", "Only the nearest neighbours are listed, so longer bonds may be left out.", "The remaining notes are on the crystal's structure and ground state.", "The gap in r²SCAN+rVV10 is typically 20 to 30% too narrow, by our tests."], "values": {"host_band_gap_eV": 1.63, "stable_charges": [1, 0, -1], "transition_levels": [{"charges": "+1/0", "above_valence_band_eV": 0.37, "below_conduction_band_eV": 1.27}, {"charges": "0/-1", "above_valence_band_eV": 0.61, "below_conduction_band_eV": 1.02}], "formation_energy_with_fermi_level_at_valence_band_top_eV": {"+1": 1.66, "0": 2.03, "-1": 2.64}, "formation_energy_with_fermi_level_in_mid_gap_eV": 1.82, "growth_for_these_energies": {"favours_the_defect": "most", "chemical_potentials_from_elements_at_0_K_eV": {"P": 0.0, "S": -0.86}, "in_equilibrium_with": ["solid ZrPS from Alexandria"]}, "unpaired_electrons": {"+1": 0, "0": 1, "-1": 0}, "capture_of_a_carrier": {"charge_before": 0, "captures": "electron", "zero_phonon_line_eV": 1.02, "relaxation_energy_eV": 0.39, "mean_phonon_energy_meV": 32, "huang_rhys_factor": 12.4, "classical_barrier_to_nonradiative_capture_eV": 0.25, "emission_peak_if_radiative_eV": 0.63, "emission_width_at_300_K_eV": 0.36}}, "structure": {"cell": {"a": 3.676, "c": 35.553}, "sites": [["Zr", "6c", 0, 0, 0.0824], ["S", "6c", 0, 0, 0.2104], ["S", "6c", 0, 0, 0.3752]], "relaxed_in": "r²SCAN+rVV10", "starting_structure": "a calculated one from the Alexandria database"}, "ground_state": {"method": "r²SCAN+rVV10", "program": "our DFT code", "energy_above_hull_meV_per_atom": 0, "magnetic_order": "none"}, "notes_on_the_results": {"notes": ["Aligned by the mean electrostatic potential, HSE06's valence-band top lies 0.31 eV below r²SCAN+rVV10's, and its conduction-band bottom 0.19 eV above r²SCAN+rVV10's, whose gap is 1.13 eV with the supercell's settings. Unless it is said below, a deep level stays put while those edges move, so its depth changes by that edge's shift.", "At a charge of −1, it has 3 Zr at 2.53 Å, where S had 3 Zr at 2.57 Å. At a charge of 0, with one unpaired electron and 41% of the atoms' spin on one P, it has 3 Zr at 2.60 Å, where S had 3 Zr at 2.57 Å. At a charge of +1, it has 1 S at 2.31 Å and 2 Zr at 2.52 Å, where S had 3 Zr at 2.57 Å (of which 1 Zr is now 2.82 Å away), and lies 0.6 Å off the site.", "At a charge of 0 the defect can capture an electron from the conduction-band bottom, which frees 1.02 eV. The atoms then move, by 1.8 amu^½ Å in mass-weighted distance, and give 0.39 eV to phonons, so the emission peaks at 0.63 eV. Of that relaxation, 0.20 eV is the correction for the cell's size, mostly for the ions' polarisation beyond it. The motion and its forces are only those within the cell. By the forces that set off that motion, the phonons' mean energy is 32 meV, and so the Huang–Rhys factor is 12. That makes the band 0.26 eV wide at half its height in the cold, and 0.36 eV at 300 K. The two states' parabolas cross 0.25 eV up, which is the classical barrier to capture without light. Any error in HSE06's gap passes into these energies. Stiff modes rule the phonons' mean energy, so the Huang–Rhys factor is a lower bound. In our tests in GaN, this method's emission peaks were 0.15 to 0.9 eV too low."]}, "run_times": {"this_property": ["Our DFT code, r²SCAN single point, 2 runs (6 atoms): 6 s (100 k-points) and 7 s (338 k-points) on 4 vCPUs (AMD EPYC).", "Our DFT code, r²SCAN single point with band energies, 3 runs (6 atoms, 100 k-points): from 5 s (bands at 8 k-points) to 9 s (bands at 61 k-points) on 4 vCPUs (AMD EPYC), summing to 20 s.", "Our DFT code, HSE06 single point with band energies, 2 runs (6 atoms, 121 k-points): 61 s (bands at 1 k-point) and 64 s (bands at 2 k-points) on 16 vCPUs (Intel Xeon).", "Our DFT code, r²SCAN single point with band energies (6 atoms, 128 k-points, bands at 4 k-points): 9 s on 4 vCPUs (Intel Xeon).", "Our DFT code, r²SCAN DFPT Γ-point phonons, permittivity and Born charges with their ground state (6 atoms, 121 k-points, 392-point k-mesh for the density and further k-points of its own for the field's response): 33 s on 16 vCPUs (Intel Xeon).", "pydefect, finite-size charge corrections, 22 runs: 2 to 3 s each on 4 vCPUs (Intel Xeon), summing to 49 s.", "Its runs, timed or not, include those on the perfect crystal, and any on an element, but not those behind its hull of competing phases."]}}